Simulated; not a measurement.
{"formula": "Sc4NiRh2Zn", "space_group": "R-3m", "property": "plasma frequency and Fermi velocity", "method": {"name": "r²SCAN", "program": "The DFT code and BoltzTraP2 26.3.1", "known_error": "In our tests on 28 metals, its plasma frequencies missed the measured ones by 13% in the median and were mostly too high, most of all in the magnets Fe and FeSn, at 1.7 and 2.6 times the measured."}, "notes": ["BoltzTraP2 interpolated the bands from 396 irreducible k-points. The sums over the Fermi surface are at 300 K, without spin–orbit coupling. The plasma frequency is Drude's, unscreened. All electrons are taken to have one mean free path λ, which isn't calculated. Correlations that make electrons heavier are left out."], "structure": {"cell": {"a": 4.56, "c": 22.408}, "sites": [["Sc", "6c", 0, 0, 0.1216], ["Sc", "6c", 0, 0, 0.3723], ["Ni", "3a", 0, 0, 0], ["Rh", "6c", 0, 0, 0.25], ["Zn", "3b", 0, 0, 0.5]], "relaxed_in": "r²SCAN", "starting_structure": "a calculated one from the Alexandria database"}, "values": {"plasma_frequency_eV": 4.93, "rms_fermi_velocity_1e5_m_per_s": 5.32, "resistivity_times_mean_free_path_1e-16_ohm_m2": 11.4, "lowest_plasma_frequency_eV": 4.78, "highest_plasma_frequency_eV": 5.0, "resistivity_times_mean_free_path_along_best_axis_1e-16_ohm_m2": 11.2, "resistivity_times_mean_free_path_along_worst_axis_1e-16_ohm_m2": 11.8}, "ground_state": {"method": "r²SCAN", "program": "dft", "energy_above_hull_meV_per_atom": 30, "magnetic_order": "none"}, "notes_on_the_results": {"notes": ["The plasma frequency is 5.00 eV in the ab plane and 4.78 along c, with a root mean square of 4.93. On their own k-mesh, these sums have 0.55 states per eV and atom at the Fermi level.", "The resistivity times λ is 11.2 × 10⁻¹⁶ Ω m² in the ab plane and 11.8 along c, with a harmonic mean of 11.4."]}, "run_times": {"this_property": ["r²SCAN single point with band energies (8 atoms, 392 k-points, bands at 58 k-points): 12 s on 4 vCPUs (AMD EPYC).", "r²SCAN single point with band energies, 4 runs (8 atoms, 392 k-points): from 12 s (bands at 169 k-points) to 14 s (bands at 320 k-points) on 16 vCPUs (AMD EPYC), summing to 52 s.", "BoltzTraP2, band interpolation and Boltzmann transport, 3 runs (8 atoms, 4 bands): from 6 s (58 irreducible k-points) to 8 s (396 irreducible k-points) on 4 vCPUs (AMD EPYC), summing to 21 s.", "Together these used 16 vCPU-minutes."]}}